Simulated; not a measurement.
{"formula": "Ba7Sn3N2", "space_group": "Cmmm", "property": "band gap", "method": {"name": "HSE06, without phonons or spin–orbit coupling, but for the values that name the coupling", "program": "dft", "known_error": "In our tests HSE06 closed several narrow gaps, of up to 0.3 eV, and an optical one of 0.75 eV. A zero can also be false where the real crystal has a lower symmetry."}, "notes": ["The calculation keeps the crystal's symmetry, so it could miss a gap that needs orbitals or charges to order, or atoms to pair."], "caution": "The crystal's structure or ground state is in some doubt; see the notes after the results.", "values": {"band_gap_eV": 0.0, "band_gap_with_spin_orbit_eV": 0.0}, "structure": {"cell": {"a": 5.351, "b": 26.824, "c": 5.688}, "sites": [["Ba", "2a", 0, 0, 0], ["Ba", "4i", 0, 0.2015, 0], ["Ba", "4i", 0, 0.4049, 0], ["Ba", "4j", 0, 0.1039, 0.5], ["Sn", "2c", 0.5, 0, 0.5], ["Sn", "4j", 0, 0.2873, 0.5], ["N", "4i", 0, 0.1083, 0]], "relaxed_in": "r²SCAN", "starting_structure": "a calculated one from the Alexandria database"}, "ground_state": {"method": "r²SCAN", "program": "dft", "energy_above_hull_meV_per_atom": 26, "band_gap_eV": 0.0, "band_gap_with_spin_orbit_eV": 0.0, "magnetic_order": "none"}, "notes_on_the_results": {"notes": ["The valence and conduction bands overlap, by at least 0.42 eV.", "When HSE06 is made self-consistent with spin–orbit coupling, any gap is still under 0.05 eV.", "The remaining notes are on the crystal's structure and ground state.", "The ground state's bands, in r²SCAN, touch or overlap only slightly, and that functional can close a real gap."]}, "run_times": {"this_property": ["HSE06 single point with band energies (12 atoms, 60 k-points, bands at 5 k-points): 25 s on 32 vCPUs (AMD EPYC).", "HSE06+SOC single point with band energies (12 atoms, 60 k-points, bands at 1 k-point): 3.1 min on 16 vCPUs (AMD EPYC).", "Together these used 62 vCPU-minutes."]}}